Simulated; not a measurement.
{"formula": "La2Cu7Zn3", "space_group": "P2/m", "property": "optical response and colour of a metal", "method": {"name": "r²SCAN", "program": "dft", "known_error": "In our tests on 21 metals, its reflectance near 633 nm missed the measured one by 4 percentage points in the median, but by 19 to 28 in copper, TiN and AuAl₂, and in an earlier test by 38 in VN."}, "notes": ["The spectrum is that of independent particles, without local fields or spin–orbit coupling. The free electrons' damping isn't calculated, but taken as 0.1 eV. The transitions between bands are smeared by 0.1 eV, and their lifetimes, which would smooth peaks and dips, are left out.", "A reflectance is a flat surface's at normal incidence, and the colour is that of its mirror reflection in daylight. They and ε are means over polarisations. The film is free-standing and has that mean ε, and the sunlight is AM1.5G. The sphere is far smaller than the wavelength, and a value for a range is a mean over photon energy.", "r²SCAN puts the filled d bands of Cu too high, so any transitions from them begin too low, in a true metal by some tenths of an eV. r²SCAN misplaces the f levels of La, so the transitions from or to them are unreliable.", "The lowest plasmon is taken as the first energy at which ε₁ rises through zero with an ε₂ under 2, or under 5 if that zero is sharp. The strongest peak of energy loss can lie far higher. Over 8 eV ε₁ often grazes zero, so the plasmon can be many eV wide, and another zero could have counted. Its energy hasn't been tested against measurement."], "structure": {"cell": {"a": 5.236, "b": 4.104, "c": 9.074, "beta": 90.28}, "sites": [["La", "2m", 0.2505, 0, 0.2475], ["Cu", "1b", 0, 0.5, 0], ["Cu", "1e", 0.5, 0.5, 0], ["Cu", "1f", 0, 0.5, 0.5], ["Cu", "2m", 0.2437, 0, 0.5813], ["Cu", "2m", 0.2504, 0, 0.9201], ["Zn", "1h", 0.5, 0.5, 0.5], ["Zn", "2n", 0.2464, 0.5, 0.7534]], "relaxed_in": "r²SCAN", "starting_structure": "a guess, made by putting other elements into another crystal's structure, and relaxing or resizing it with learned potentials"}, "values": {"unscreened_plasma_energy_of_free_electrons_eV": 4.57, "least_unscreened_plasma_energy_over_polarisations_eV": 3.71, "polarisation_of_plasmon_and_onset": "in the direction in which the crystal conducts best", "lowest_plasmon_eV": 12.17, "interband_onset_eV": null, "reflectance_percent": {"450 nm": 45, "550 nm": 56, "633 nm": 74, "650 nm": 76}, "permittivity_at_633_nm": {"ε1": -11, "ε2": 8.2}, "interband_ε2": {"0.5 eV": 96, "0.75 eV": 65, "1 eV": 47, "1.25 eV": 29, "1.5 eV": 19, "2 eV": 7.6, "3 eV": 9.9, "5 eV": 7.8}, "plasmonic_quality_−ε1/ε2_at_633_nm": 1.4, "colour_CIELAB": {"L*": 81, "a*": 8, "b*": 13, "C*": 15}, "sunlight_absorbed_by_an_opaque_piece_percent": 30, "daylight_through_a_10_nm_film_percent": 43, "width_of_hyperbolic_range_eV": 0.0, "absorption_of_a_small_sphere_in_water_um2_per_um3": {"400 to 700 nm": 26, "700 to 1350 nm": 2.9}, "mean_interband_ε2_from_800_to_2500_nm": 47}, "ground_state": {"method": "r²SCAN", "program": "dft", "energy_above_hull_meV_per_atom": 2, "magnetic_order": "none"}, "notes_on_the_results": {"notes": ["The free electrons' plasma energy is 4.57 eV (5.7 along b, 4.0 at 21° from c and 3.7 at 21° from a). The plasmon is given for light polarised in the direction in which the crystal conducts best. That polarisation's ε₁ first rises through zero at 3.91 eV, but with an ε₂ of 5.4 that is too damped to count as a plasmon. The lowest zero that is sharp, or has little loss, is the plasmon at 12.17 eV.", "Up to 8 eV, the mean ε₂ of the transitions between bands has a local peak of 10 at 3.0 eV. For light polarised in the direction in which the crystal conducts best, the ε₂ of the transitions between bands is already over 1 at 0.3 eV, the lowest energy that is looked at, so no onset is given. A clear window, in which it stays under 1 just above the plasmon, is looked for only where the plasmon lies under 5 eV.", "At 633 nm, by axis, ε is −12 + 4.7i along b, −10 + 10i at 45° from c and −10 + 9.4i at 44° from a. Depending on the polarisation, the reflectance runs from 68 to 83%, a contrast of 14 points by the unrounded values.", "The absorption of a small sphere of it in water has no strong, clear peak between 0.5 and 5 eV, but rises to 67 μm² per μm³ by 5 eV. The sphere's plasmon needs ε₁ near −3.5 and a small ε₂.", "From 3.91 eV to 4.70 eV, ε₁ is negative for one polarisation and positive for another, and that is the widest of several such stretches. But to count as hyperbolic it has to be larger in size than ε₂ in both, and no such range is 0.05 eV wide. Within that stretch it comes nearest at 4.12 eV, where ε is −1.5 + 8.0i at 28° from c and 0.89 + 6.3i along b."]}, "run_times": {"this_property": ["r²SCAN single point with independent-particle optics (12 atoms, 336 k-points, 168-point k-mesh for the optics, 181 bands, k·p interpolation between the k-points): 68 s on 16 vCPUs (AMD EPYC)."]}}